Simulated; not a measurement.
{"formula": "LaRhZn3", "space_group": "P2_1/m", "property": "orbital make-up of the electronic states", "method": {"name": "r²SCAN, with Löwdin's projections of the states", "program": "our DFT code", "known_error": "In our tests on 61 crystals, our DFT code and VASP agreed within 0.05 eV on a centre and 1 point on a share nine times in ten, but another choice of orbitals often changes a share by 10 to 60% of itself, and typically moves a centre by 0.1 eV, or by 0.3 for an early metal's d and 0.7 for a metal's p."}, "notes": ["Our DFT code projects the states on free atoms' orbitals, made orthogonal by Löwdin's method, and our own script averages over energy, so counts and shares are approximate.", "A shell's centre is the mean energy of the middle 80% of its filled states, over all its element's atoms, and its marks are the means around their 10% and 90% points. Its count includes its share of the bonds, so a formally empty shell has one too.", "In our tests against measurement (in arXiv:1505.05245 and arXiv:2007.11150), r²SCAN put the d states of Zn and Cd 1.6 to 3.2 eV too high.", "Energies are from the Fermi level, and states are counted down to −12 eV, or −17 for La 5d and Zn 3d. A shell may have gaps between its marks, so its centre is a mean and needn't be a level. Weight in a distant band can pull a mark far out, and the centre too.", "Densities of states are of both spins, and are converged to about 5%, except beside narrow peaks and in dips. Those at the Fermi level are averaged over about 0.1 eV, so beside a steep edge they take in its tail.", "The d shell of La is wide enough to take in part of the neighbours' states, so its weight in the filled states and at the Fermi level can be too high.", "The f shell of La is empty in the free atom, so its count is mixed in from other states, and its weight in the filled states and at the Fermi level depends much on the projection."], "caution": "Some of these results are doubtful; see the notes after them.", "values": {"filled_shells": {"La 5d": {"electrons_per_atom": 2.8, "centre_eV": -2.54, "lower_mark_eV": -6.1, "upper_mark_eV": -0.4}, "La 4f": {"electrons_per_atom": 0.2, "centre_eV": -1.68, "lower_mark_eV": -4.5, "upper_mark_eV": -0.2}, "Rh 4d": {"electrons_per_atom": 8.6, "centre_eV": -2.19, "lower_mark_eV": -3.8, "upper_mark_eV": -1.1}, "Zn 3d": {"electrons_per_atom": 10.0, "centre_eV": -7.43, "lower_mark_eV": -7.9, "upper_mark_eV": -7.0}}, "states_at_the_fermi_level_per_eV_per_atom": 0.47, "mean_states_per_eV_per_atom_in_ranges_from_the_fermi_level": {"−1.5 to 0 eV": 0.52, "−0.3 to 0 eV": 0.51, "0 to 0.3 eV": 0.37, "0 to 1.5 eV": 0.41}, "shares_at_the_fermi_level_percent": {"La 5d": 32, "Rh 4d": 18, "La 4f": 4, "Zn 3d": 1, "the rest": 45}, "states_at_the_fermi_level_per_eV_per_atom_of_its_element": {"La 5d": 0.74, "La 4f": 0.096, "Rh 4d": 0.43, "Zn 3d": 0.008}}, "structure": {"cell": {"a": 5.463, "b": 5.426, "c": 6.154, "beta": 92.59}, "sites": [["La", "2e", 0.1488, 0.25, 0.1911], ["Rh", "2e", 0.8939, 0.25, 0.6374], ["Zn", "2e", 0.6172, 0.25, 0.955], ["Zn", "4f", 0.3311, 0.0147, 0.6659]], "relaxed_in": "r²SCAN", "starting_structure": "a calculated one from the Alexandria database"}, "ground_state": {"method": "r²SCAN", "program": "our DFT code", "energy_above_hull_meV_per_atom": 91, "magnetic_order": "none"}, "notes_on_the_results": {"notes": ["Within 1.5 eV of the Fermi level the density of states, per eV and atom and averaged over about 0.1 eV, is highest (0.93) at the lower end of that range. Within 1.5 eV of the Fermi level it is lowest (0.29) at +0.30 eV.", "The rest of the states lies in shells that aren't named, such as most elements' outer s, or in no orbital, as between the atoms. At the Fermi level it is so large that the named shells are a poor description. Most metals' empty p shells aren't projected on, so their neighbours' counts and shares take in part of that weight."]}, "run_times": {"this_property": ["Our DFT code, r²SCAN single point with density of states (10 atoms, 294 k-points, 1,584-point k-mesh for the density of states): 60 s on 16 vCPUs (Intel Xeon)."]}}